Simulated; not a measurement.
{"formula": "KPuTe4", "space_group": "P4/nbm", "property": "orbital make-up of the electronic states", "method": {"name": "r²SCAN+rVV10, with Löwdin's projections of the states", "program": "our DFT code", "known_error": "In our tests on 61 crystals, our DFT code and VASP agreed within 0.05 eV on a centre and 1 point on a share nine times in ten, but another choice of orbitals often changes a share by 10 to 60% of itself, and typically moves a centre by 0.1 eV, or by 0.3 for an early metal's d and 0.7 for a metal's p."}, "notes": ["Our DFT code projects the states on free atoms' orbitals, made orthogonal by Löwdin's method, and our own script averages over energy, so counts and shares are approximate.", "A shell's centre is the mean energy of the middle 80% of its filled states, over all its element's atoms, and its marks are the means around their 10% and 90% points. Its count includes its share of the bonds, so a formally empty shell has one too.", "Energies are from the valence-band top, and states are counted down to −12 eV, or −17 for K 3p, Pu 6d, Te 5s and Te 5p. A shell may have gaps between its marks, so its centre is a mean and needn't be a level. Weight in a distant band can pull a mark far out, and the centre too.", "In reality the 5f states of Pu are much changed by spin–orbit coupling and by correlation, which are left out, so their figures are only a rough guide.", "The shares of the highest filled and the lowest empty state are means over any states that are degenerate with them. Those within 0.3 eV can differ, since a flatter band nearby can outweigh that state.", "The rest of the states lies in shells that aren't named, such as most elements' outer s, or in no orbital, as between the atoms. Most metals' empty p shells aren't projected on, so their neighbours' counts and shares take in part of that weight.", "The d shell of Pu is wide enough to take in part of the neighbours' states, so its weight in the filled states can be too high.", "These states are calculated without spin–orbit coupling, which would split Te 5p.", "The remaining notes are on the crystal's structure and ground state.", "A partly filled 5f shell has several states in r²SCAN, and a calculation can end in one that is up to 0.1 eV per atom above the lowest, with another gap and another ranking of the magnetic orders.", "With moments on an open 5f shell, the gap in r²SCAN+rVV10 was typically one to two thirds of HSE06's in our tests, both without spin–orbit coupling, which may narrow them.", "With spin–orbit coupling a gap in r²SCAN+rVV10 is usually too narrow, so it needn't be nearer the real one than the gap without.", "r²SCAN+rVV10 can choose the wrong magnetic order, or give one to a crystal that really has none."], "caution": "The crystal's structure or ground state is in some doubt; see the notes after the results.", "values": {"filled_shells": {"K 3p": {"electrons_per_atom": 6.0, "centre_eV": -14.01, "lower_mark_eV": -14.1, "upper_mark_eV": -14.0}, "Pu 6d": {"electrons_per_atom": 2.3, "centre_eV": null, "lower_mark_eV": null, "upper_mark_eV": -0.8}, "Pu 5f": {"electrons_per_atom": 5.3, "centre_eV": -0.77, "lower_mark_eV": -1.7, "upper_mark_eV": -0.1}, "Te 5s": {"electrons_per_atom": 1.7, "centre_eV": -10.75, "lower_mark_eV": -12.1, "upper_mark_eV": -8.3}, "Te 5p": {"electrons_per_atom": 4.3, "centre_eV": -2.31, "lower_mark_eV": -4.5, "upper_mark_eV": -0.7}}, "shares_within_0.3_eV_of_the_valence_band_top_percent": {"Pu 5f": 68, "Te 5p": 26, "Pu 6d": 4, "the rest": 1}, "shares_within_0.3_eV_of_the_conduction_band_bottom_percent": {"Pu 5f": 86, "Te 5p": 9, "Pu 6d": 3, "Te 5s": 1, "the rest": 1}, "shares_of_the_highest_filled_state_percent": {"Te 5p": 58, "Pu 6d": 26, "Pu 5f": 15}, "shares_of_the_lowest_empty_state_percent": {"Pu 5f": 84, "Te 5p": 9, "Pu 6d": 6, "Te 5s": 1, "the rest": 1}}, "structure": {"origin_choice": 2, "cell": {"a": 6.883, "c": 8.682}, "sites": [["K", "2a", 0.25, 0.25, 0], ["Pu", "2b", 0.25, 0.25, 0.5], ["Te", "8m", 0.1067, 0.8933, 0.2835]], "relaxed_in": "r²SCAN+rVV10", "starting_structure": "a calculated one from the Alexandria database"}, "ground_state": {"method": "r²SCAN+rVV10", "program": "our DFT code", "energy_above_hull_meV_per_atom": 0, "magnetic_order": "antiferromagnetic"}, "notes_on_the_results": {"notes": ["Part of Pu 6d lies far down, among the s bands, which pull its lower mark down to −11.1 eV, and can pull its centre too, which comes out at −3.68 eV, so neither is given as a value.", "The highest energy at which K 3p holds most of the states is −13.97 eV, and the next band begins 1.25 eV above that.", "The remaining notes are on the crystal's structure and ground state.", "The ground state's moments on plutonium are the spins alone, without the orbital moments that spin–orbit coupling brings. The real moments on plutonium, and their order, may be quite different, or they may vanish.", "The ground state's band edges weren't searched for again with spin–orbit coupling, so its gap with that may be too wide."]}, "run_times": {"this_property": ["Our DFT code, r²SCAN+rVV10 single point with density of states (24 atoms, 45 k-points, 288-point k-mesh for the density of states, spin-polarised): 15 min on 16 vCPUs (Intel Xeon)."]}}